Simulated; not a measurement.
{"formula": "La2NiC4", "space_group": "Ibam", "property": "relaxed structure and formation energy", "method": {"name": "r²SCAN", "program": "dft", "known_error": "On alloys and other crystals with few anions or none in our tests, it missed measured formation enthalpies by 0.05 eV per atom and volumes by 1.5% on average. Its competing phases and elements may have used any of our builds. Put on one zero, their energies agreed within 0.13 meV per atom in nine of ten, but about one magnetic run in fifty ended in another state."}, "notes": ["A learned potential took the relaxation's first steps, and DFT finished it. No distortion of lower symmetry was looked for, except any that an order of spins or orbitals brings, so the crystal may be unstable against one.", "The hull is built from a list of measured and predicted phases of these elements, in the same method. Most of those were relaxed by a learned potential and then loosely by DFT, which in a few left the potential's cell as it was.", "In our tests the cohesive energies of 22 transition metals missed by 0.4 eV per atom on average, and a compound carries its elements' errors in proportion.", "The states at the Fermi level are averaged over about 0.1 eV.", "A label such as C1 counts that element's sites, in the structure's order.", "Our list of phases has no other structure of this formula, so none was compared."], "structure": {"cell": {"a": 7.441, "b": 10.733, "c": 5.349}, "sites": [["La", "8j", 0.1799, 0.3572, 0], ["Ni", "4a", 0, 0, 0.25], ["C", "8j", 0.1643, 0.619, 0], ["C", "8j", 0.1657, 0.0812, 0]], "relaxed_in": "r²SCAN", "before_relaxation": {"source": "a calculated one from the Alexandria database", "space_group": "Ibam", "cell": {"a": 7.479, "b": 10.695, "c": 5.347}, "sites": [["La", "8j", 0.179, 0.3574, 0], ["Ni", "4a", 0, 0, 0.25], ["C", "8j", 0.1625, 0.6192, 0], ["C", "8j", 0.1669, 0.082, 0]]}}, "values": {"formation_energy_eV_per_atom": -0.266, "energy_above_hull_meV_per_atom": 68, "cohesive_energy_eV_per_atom": 6.41, "band_gap_eV": 0.0, "states_at_fermi_level_per_eV_per_atom": 0.26, "unenhanced_sommerfeld_coefficient_mJ_per_K2_per_mol_of_atoms": 0.61, "density_g_per_cm3": 5.98, "volume_Å3_per_atom": 15.26, "magnetic_order": "none", "dimensions_of_bonding": 3, "is_polar": false, "nearest_neighbours_Å": {"C–C": 1.33, "Ni–C": 2.02, "La–C": 2.57}, "neighbours": {"La": "9 C at 2.57 to 2.98 Å, 2 Ni at 3.13 Å and 4 La (2 at 3.68 and 2 at 3.78 Å) [1 more C at 3.67 Å]", "Ni": "4 C at 2.02 Å, 2 Ni at 2.67 Å and 4 La at 3.13 Å", "C1": "1 C at 1.33 Å and 5 La (1 at 2.57, 2 at 2.69 and 2 at 2.81 Å)", "C2": "1 C at 1.33 Å, 2 Ni at 2.02 Å and 4 La (1 at 2.66, 1 at 2.96 and 2 at 2.98 Å)"}, "lowest_mixture_of_other_formulas": [{"formula": "LaNiC2", "space_group": "Amm2", "share_of_atoms": 0.571, "formation_energy_eV_per_atom": -0.342, "structure_is_from": "the Materials Project"}, {"formula": "LaC2", "space_group": "C2/c", "share_of_atoms": 0.429, "formation_energy_eV_per_atom": -0.324, "structure_is_from": "Alexandria"}], "energy_above_that_mixture_meV_per_atom": 68}, "notes_on_the_results": {"notes": ["Through its 9 C, La shares faces with 4 La, edges with 7 La and 2 Ni, and corners with 2 La and 4 Ni. Through its 4 C, Ni shares edges with 4 La and 2 Ni, and corners with 8 La.", "The formation energy is relative to double hcp La, ferromagnetic fcc Ni and graphite.", "The LaC₂ in the mixture lies 2 meV per atom below a measured form, which is in space group I4/mmm (COD 4124622).", "No lower state came from starting with parallel or opposed spins.", "Its electrons could fill whole bands, but these overlap the next by at least 1.01 eV."]}, "run_times": {"relaxation_and_ground_state": ["The learned potential PET-OMat, first guess at the structure, which DFT may not use (14 atoms): 7 s on 4 vCPUs (AMD EPYC).", "r²SCAN single point, 8 runs (14 atoms): from 6 s (240 k-points, light settings) to 32 s (160 k-points, spin-polarised, light settings) on 4 vCPUs (AMD EPYC), summing to 2.4 min.", "r²SCAN single point, 5 runs: from 12 s (14 atoms, 540 k-points) to 24 s (28 atoms, 96 k-points, spin-polarised, light settings) on 16 vCPUs (AMD EPYC), summing to 81 s.", "r²SCAN relaxation (14 atoms, 192 k-points, 7 steps): 14 s on 16 vCPUs (AMD EPYC).", "r²SCAN single point with band energies (14 atoms, 240 k-points, bands at 188 k-points): 14 s on 16 vCPUs (AMD EPYC).", "Together these used 39 vCPU-minutes."]}}